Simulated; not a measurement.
{"material": "amorphous SiO₂/largely crystalline HfO₂ with an oxide layer of 75% Y and 25% Tl", "family": "dipole layers between amorphous silica and largely crystalline hafnia", "design": {"dopant": "Tl", "codopant": "Y", "share": 75}, "added_cations_1e14_per_cm2": {"Tl": 1.81, "Y": 5.44}, "method": "Learned potentials made this structure. NEP89 quenched the two films, and PET-MAD relaxed them, and then, with every mass set to 25 u, melted the middle of the stack at 5000 K, held it at 3200 K for 4.5 ps, cooled it to 1400 K in 9 ps and then to 100 K, and relaxed it. r²SCAN at 500 eV (PAW, Γ point, dipole correction) then relaxed it for up to 12 steps, towards 0.12 eV/Å. Atoms tagged 0 stayed where the potentials put them, and those tagged 2 moved as one body. The undoped stacks' and crystalline oxides' values were calculated beforehand in the DFT code, with the same PAW files. A threshold shift is the vacuum step of a blank, which is the same stack with a layer of HfO₂, less this stack's.", "check_against_measurements": "This method missed its check: for six elements, differences between mean shifts were 0.32 V off, where 0.25 was allowed and predicting no change gives 0.44. That supports a large change's direction, and not its size. The other quantities are unchecked. No measured shift was compared for Tl. Measured with Y alone, in other stacks: −0.14 V for 0.1 nm of its oxide, and −0.22 V for 0.7 nm (Zheng et al., IEEE Transactions on Electron Devices, 2022).", "limits": "There is no silicon channel, gate metal or fixed charge, and the layer was put at the interface by hand. The potentials have no explicit long-range electrostatics. PET-MAD's energies favour large dipoles more than r²SCAN's do, so it probably exaggerates differences between layers. The slab's free faces can set its gap. The melt's height is fixed by an assumed volume for each oxide, which the added thickness mostly repeats.", "note": "This is one small glass. Its step scatters from glass to glass by 0.6 to 1.2 V, depending on the layer, so only the mean of many is a prediction. A state's shares are as the DFT code divides it among the atoms, and another division would give other shares.", "zero_of_the_shifts": "The blank only adds HfO₂ to HfO₂, which should shift nothing, yet its vacuum step lies 0.26 ± 0.05 V from that of the stack with no layer, for an unknown cause. So the zero of these shifts is unsure by about that much, and those from the blank were mostly more negative than the measured ones.", "threshold_shift_of_all_cells_V": {"mean": -0.614, "standard_error": 0.071, "cells": 126, "mean_from_the_stack_with_no_layer": -0.345}, "r2SCAN": {"vacuum_step_hafnia_less_silica_eV": 1.449, "slab_gap_eV": 2.455, "highest_filled_state_shares": {"O": 0.96, "Si": 0.0, "Hf": 0.04, "Y": 0.0, "Tl": 0.0}, "lowest_empty_state_shares": {"O": 0.39, "Si": 0.04, "Hf": 0.0, "Y": 0.0, "Tl": 0.57}, "threshold_shift_V": -1.996, "largest_force_left_eV_per_angstrom": 0.112, "dopants": {"Tl": {"effective_coordination_number": 4.75, "oxygen_bond_angstrom": 2.847, "share_of_its_oxygens_on_Si": 1.0, "share_of_its_oxygens_on_Hf": 0.08}, "Y": {"effective_coordination_number": 5.0, "oxygen_bond_angstrom": 2.249, "share_of_its_oxygens_on_Si": 0.75, "share_of_its_oxygens_on_Hf": 0.42}}, "Si_O_Si_bridges": 37, "oxygens_on_one_Si": 22, "O_O_bonds": 0}, "structure_from_the_learned_potentials": {"cell_angstrom": [10.5, 10.5, 29.0], "elements": "O O Si Si O O O O O Si O O O Si Si Si O O Si O Si O O Si O Si O Si O O O O O O O Si Si O Si O Si Si Si O O O Si Si O Si O O O O Si O O Si O O O O O O Si O O O O O Si O Hf O O O O Hf Hf Hf O O O O O Hf O Hf O Hf O O O O Hf Hf O O Hf O O O Hf Hf Hf O O O O Hf O O Hf O O Hf Hf O O O O O O O O Hf O Hf O O O O Hf O O O Hf Hf O Hf O O Hf O O O O O O Y Y Y O O O O O Y Y Tl Tl Y", "tags": "010111000101001111101011001110110110000000100001010000011011101101010011221212221111212121112222121211121222112221121122122111121112122122211212111111111111111111", "positions_angstrom": [[4.548, 9.423, 6.118], [9.91, 3.538, 9.128], [1.286, 8.733, 8.727], [0.486, 2.386, 9.665], [4.245, 9.045, 17.75], [3.617, 0.591, 10.484], [8.358, 1.677, 8.288], [8.595, 7.397, 7.581], [8.01, 4.345, 7.393], [4.321, 6.511, 10.105], [7.079, 8.586, 5.628], [10.281, 1.19, 10.511], [4.397, 6.359, 8.505], [4.321, 5.8, 7.008], [5.472, 7.484, 13.501], [5.191, 2.076, 16.8], [1.215, 9.495, 10.177], [5.797, 5.98, 10.575], [7.2, 6.385, 11.298], [0.946, 1.65, 8.27], [9.227, 7.704, 9.081], [2.76, 8.645, 8.039], [5.947, 1.377, 9.517], [0.689, 2.948, 15.604], [8.089, 6.135, 5.402], [7.242, 4.876, 6.048], [5.771, 8.629, 14.59], [4.339, 1.749, 9.671], [3.332, 6.7, 16.052], [6.336, 0.711, 5.146], [5.246, 5.989, 14.111], [3.11, 5.493, 10.54], [6.229, 2.314, 7.185], [6.694, 7.534, 12.376], [7.739, 4.82, 15.746], [0.662, 1.818, 6.659], [0.393, 9.435, 6.052], [3.767, 2.085, 8.12], [6.037, 2.273, 5.588], [2.039, 2.406, 6.083], [8.977, 3.139, 7.857], [6.831, 1.205, 8.186], [10.166, 10.07, 10.66], [0.237, 0.528, 5.753], [6.647, 10.227, 7.565], [4.456, 2.57, 5.447], [3.451, 2.866, 6.702], [1.56, 0.198, 15.032], [1.895, 8.942, 5.61], [2.942, 3.983, 11.116], [9.952, 2.892, 6.574], [6.951, 3.549, 5.076], [3.434, 4.455, 6.984], [9.718, 8.455, 5.459], [8.378, 7.651, 5.994], [4.208, 3.124, 10.541], [1.592, 3.223, 10.478], [3.227, 8.516, 6.465], [9.825, 9.611, 12.114], [8.316, 6.924, 10.139], [5.287, 0.679, 16.041], [3.613, 6.975, 6.138], [2.867, 4.134, 12.711], [8.024, 5.239, 12.022], [6.135, 9.835, 6.067], [9.214, 9.266, 9.582], [0.512, 7.299, 8.903], [7.768, 10.263, 16.131], [0.296, 9.447, 7.665], [5.799, 5.492, 6.442], [8.373, 6.282, 16.066], [1.293, 1.747, 14.624], [1.51, 0.164, 22.394], [5.345, 8.918, 21.915], [9.199, 6.095, 17.469], [0.142, 0.167, 23.867], [1.367, 7.164, 20.327], [9.347, 1.913, 23.494], [1.509, 7.164, 22.393], [9.347, 8.912, 23.497], [0.234, 4.116, 14.604], [9.388, 9.072, 18.26], [3.983, 1.963, 17.926], [1.853, 9.809, 13.693], [5.39, 7.166, 23.873], [6.008, 9.357, 16.397], [8.202, 0.163, 23.923], [5.281, 5.288, 19.758], [2.622, 1.914, 22.111], [0.136, 5.502, 19.773], [1.546, 5.551, 18.323], [9.881, 2.324, 16.417], [0.143, 7.166, 23.868], [8.202, 3.664, 23.921], [4.094, 8.912, 23.498], [6.759, 7.164, 22.399], [4.09, 5.141, 18.0], [0.095, 5.419, 21.91], [2.701, 0.086, 18.232], [7.87, 1.914, 22.111], [3.96, 0.174, 19.814], [1.68, 8.782, 18.295], [7.82, 7.297, 18.632], [1.51, 3.664, 22.394], [5.235, 9.012, 19.745], [8.201, 7.163, 23.924], [5.39, 0.165, 23.872], [7.871, 5.415, 22.11], [3.907, 8.006, 10.396], [5.361, 1.944, 19.801], [7.873, 8.913, 22.111], [5.391, 3.665, 23.873], [4.094, 5.413, 23.499], [9.494, 3.878, 19.413], [1.355, 3.723, 20.227], [4.095, 1.912, 23.5], [9.326, 0.227, 17.068], [6.678, 8.949, 18.353], [0.095, 8.918, 21.911], [5.344, 5.418, 21.916], [6.58, 7.186, 20.283], [0.142, 3.665, 23.866], [2.949, 3.664, 23.921], [0.878, 6.81, 13.212], [0.955, 0.107, 20.22], [0.046, 2.041, 19.8], [9.356, 7.091, 19.941], [6.759, 0.163, 22.4], [6.436, 0.23, 20.323], [9.046, 1.382, 18.706], [6.409, 2.299, 17.891], [2.95, 0.163, 23.922], [2.922, 7.088, 17.967], [0.095, 1.918, 21.909], [2.623, 8.914, 22.107], [6.726, 5.444, 18.324], [9.346, 5.413, 23.496], [6.758, 3.664, 22.399], [5.343, 1.919, 21.915], [2.589, 3.678, 18.414], [1.908, 3.519, 16.498], [2.949, 7.163, 23.921], [0.214, 8.742, 19.762], [2.622, 5.414, 22.109], [3.943, 7.784, 12.982], [6.542, 3.602, 20.3], [5.031, 3.317, 15.796], [4.041, 3.575, 19.941], [9.141, 6.93, 14.8], [2.842, 6.068, 13.947], [9.699, 5.355, 13.358], [5.462, 5.429, 16.223], [4.164, 7.154, 19.579], [1.504, 1.807, 18.459], [0.131, 10.048, 15.592], [2.594, 0.139, 16.231], [7.127, 7.282, 16.501], [8.227, 3.583, 17.724], [10.364, 8.605, 13.888], [0.772, 5.542, 6.868], [4.06, 2.108, 13.726], [3.089, 9.404, 11.713]]}, "structure_after_r2SCAN": {"cell_angstrom": [10.5, 10.5, 29.0], "elements": "O O Si Si O O O O O Si O O O Si Si Si O O Si O Si O O Si O Si O Si O O O O O O O Si Si O Si O Si Si Si O O O Si Si O Si O O O O Si O O Si O O O O O O Si O O O O O Si O Hf O O O O Hf Hf Hf O O O O O Hf O Hf O Hf O O O O Hf Hf O O Hf O O O Hf Hf Hf O O O O Hf O O Hf O O Hf Hf O O O O O O O O Hf O Hf O O O O Hf O O O Hf Hf O Hf O O Hf O O O O O O Y Y Y O O O O O Y Y Tl Tl Y", "tags": "010111000101001111101011001110110110000000100001010000011011101101010011221212221111212121112222121211121222112221121122122111121112122122211212111111111111111111", "positions_angstrom": [[4.548, 9.423, 6.118], [9.922, 3.524, 9.126], [1.286, 8.733, 8.727], [0.503, 2.374, 9.682], [4.808, 9.027, 17.644], [3.616, 0.493, 10.392], [8.358, 1.677, 8.288], [8.595, 7.397, 7.581], [8.01, 4.345, 7.393], [4.452, 6.409, 10.118], [7.079, 8.586, 5.628], [10.304, 1.168, 10.512], [4.397, 6.359, 8.505], [4.321, 5.8, 7.008], [5.629, 7.383, 13.444], [5.762, 2.005, 16.658], [1.255, 9.474, 10.173], [5.919, 5.8, 10.527], [7.317, 6.259, 11.276], [0.946, 1.65, 8.27], [9.246, 7.689, 9.087], [2.76, 8.645, 8.039], [5.954, 1.358, 9.512], [1.164, 2.99, 15.508], [8.089, 6.135, 5.402], [7.242, 4.876, 6.048], [6.038, 8.493, 14.525], [4.34, 1.689, 9.657], [3.759, 6.652, 16.021], [6.336, 0.711, 5.146], [5.455, 5.858, 13.99], [3.2, 5.421, 10.51], [6.229, 2.314, 7.185], [6.784, 7.451, 12.259], [8.177, 4.767, 15.583], [0.662, 1.818, 6.659], [0.393, 9.435, 6.052], [3.767, 2.085, 8.12], [6.037, 2.273, 5.588], [2.039, 2.406, 6.083], [8.977, 3.139, 7.857], [6.831, 1.205, 8.186], [10.23, 10.044, 10.7], [0.237, 0.528, 5.753], [6.647, 10.227, 7.565], [4.456, 2.57, 5.447], [3.451, 2.866, 6.702], [2.009, 0.22, 14.977], [1.895, 8.942, 5.61], [3.006, 3.932, 11.135], [9.952, 2.892, 6.574], [6.951, 3.549, 5.076], [3.434, 4.455, 6.984], [9.718, 8.455, 5.459], [8.378, 7.651, 5.994], [4.23, 3.041, 10.541], [1.616, 3.22, 10.476], [3.227, 8.516, 6.465], [9.969, 9.594, 12.17], [8.373, 6.825, 10.081], [5.877, 0.628, 15.866], [3.613, 6.975, 6.138], [2.983, 4.082, 12.713], [8.224, 5.184, 12.012], [6.135, 9.835, 6.067], [9.249, 9.23, 9.639], [0.512, 7.299, 8.903], [8.326, 10.066, 15.944], [0.296, 9.447, 7.665], [5.799, 5.492, 6.442], [8.758, 6.24, 15.904], [1.712, 1.756, 14.535], [2.169, 0.115, 22.258], [6.004, 8.869, 21.779], [9.7, 6.125, 17.219], [0.801, 0.119, 23.731], [2.02, 7.133, 20.162], [10.006, 1.864, 23.358], [2.168, 7.115, 22.257], [10.006, 8.863, 23.361], [0.707, 4.211, 14.544], [9.936, 9.069, 18.183], [4.558, 1.896, 17.781], [2.157, 9.821, 13.62], [6.049, 7.118, 23.737], [6.496, 9.264, 16.274], [8.861, 0.114, 23.786], [5.898, 5.233, 19.636], [3.281, 1.865, 21.974], [0.77, 5.443, 19.686], [2.126, 5.481, 18.204], [10.369, 2.36, 16.33], [0.802, 7.118, 23.732], [8.861, 3.615, 23.785], [4.753, 8.863, 23.362], [7.418, 7.115, 22.263], [4.665, 5.109, 17.905], [0.754, 5.371, 21.774], [3.265, 0.059, 18.113], [8.529, 1.865, 21.975], [4.561, 0.145, 19.682], [2.239, 8.749, 18.142], [8.417, 7.283, 18.496], [2.168, 3.615, 22.257], [5.846, 8.991, 19.63], [8.86, 7.114, 23.788], [6.049, 0.117, 23.736], [8.53, 5.366, 21.974], [4.124, 7.922, 10.419], [5.978, 1.887, 19.675], [8.532, 8.864, 21.975], [6.05, 3.617, 23.737], [4.753, 5.364, 23.363], [10.136, 3.857, 19.247], [1.989, 3.659, 20.096], [4.754, 1.864, 23.364], [9.766, 0.21, 17.002], [7.256, 8.916, 18.208], [0.754, 8.869, 21.774], [6.003, 5.37, 21.78], [7.232, 7.148, 20.148], [0.801, 3.616, 23.73], [3.608, 3.616, 23.785], [1.163, 6.857, 13.165], [1.608, 0.067, 20.044], [0.645, 2.005, 19.669], [9.991, 7.022, 19.757], [7.418, 0.114, 22.264], [7.062, 0.18, 20.179], [9.593, 1.362, 18.648], [6.997, 2.209, 17.724], [3.609, 0.114, 23.786], [3.466, 7.049, 17.946], [0.754, 1.87, 21.772], [3.282, 8.865, 21.971], [7.318, 5.392, 18.203], [10.005, 5.365, 23.359], [7.417, 3.615, 22.263], [6.002, 1.87, 21.779], [3.177, 3.627, 18.271], [2.449, 3.539, 16.336], [3.608, 7.115, 23.784], [0.821, 8.702, 19.629], [3.281, 5.365, 21.973], [4.084, 7.696, 13.011], [7.187, 3.54, 20.138], [5.547, 3.251, 15.671], [4.661, 3.512, 19.795], [9.416, 6.918, 14.594], [3.021, 5.94, 14.042], [10.031, 5.324, 13.245], [5.91, 5.376, 16.085], [4.8, 7.115, 19.482], [2.059, 1.786, 18.282], [0.633, 10.059, 15.619], [3.142, 0.151, 16.082], [7.511, 7.21, 16.373], [8.748, 3.593, 17.65], [10.644, 8.635, 13.938], [0.816, 5.477, 7.067], [4.575, 2.07, 13.671], [3.234, 9.296, 11.714]]}, "run_times": ["melt and quench of 2 cells with the learned potential PET-MAD, 64 runs (162 atoms): 1,993 to 5,493 s each on 4 vCPUs (AMD EPYC, Intel Xeon).", "r²SCAN relaxation, 126 runs (162 atoms): 98 to 1,571 s each on 16 vCPUs (AMD EPYC, Intel Xeon).", "HSE06 single point, 3 runs (162 atoms): 834 to 1,563 s each on 16 vCPUs (Intel Xeon)."]}